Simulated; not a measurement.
{"property": "core-level binding energies and their shifts (XPS)", "surface": "Si(100)-(2×1), with one H on each dimer atom", "species": "What this step leaves on the surface.", "step": "Ligand exchange on a hydrogen-ended face, on Si(100)-(2×1), with one H on each dimer atom: SiCl₄ binds at Si–H and loses Cl as HCl", "equation": "Si–H* + SiCl₄ → Si–SiCl₃* + HCl", "notation": "A star marks what is bound to the surface.", "molecules": ["SiCl₄, silicon tetrachloride", "HCl, hydrogen chloride"], "structure_from": "r²SCAN+rVV10 in our DFT code relaxed it, after a search with a learned potential. In that functional the step's energy is +0.47 eV, where a negative one is downhill. That doesn't show that the step occurs, and the product may have lower forms.", "series": ["Core levels after a step on several surfaces: SiCl₄ binds at X–H and loses Cl as HCl, changing the surface", "Core levels after a step on Si(100)-(2×1), with one H on each dimer atom: MCl₄ binds at Si–H and loses Cl as HCl, changing the central atom M", "Core levels after a step on Si(100)-(2×1), with one H on each dimer atom: SiL₄ binds at Si–H and loses L as HL, changing the ligand L", "Core levels after a step on Si(100)-(2×1), with one H on each dimer atom: a precursor of Si binds at Si–H and loses Cl as HCl, changing the rest of the precursor"], "slab": "The slab was cut from the bulk crystal, with 7 atomic layers and an H-capped back. The lowest 2 layers and their H are held. Here its cell has 57 Si, 23 H and 3 Cl in all, on 1.18 nm², which makes 0.85 of the added species per nm². This is the flat monohydride, whereas a wafer that was last cleaned in HF is rougher and richer in H.", "definition": "A binding energy is the energy that takes one electron out of that atom's core shell, with the other electrons relaxed and the nuclei held, as in the main line of an X-ray photoelectron spectrum (XPS). It counts from the clean face's vacuum level, with the substrate's own lines held where they are on the clean face, as spectra are aligned in practice. A measured spectrum counts from the sample's Fermi level, and so lies several eV lower, so it's the distances between the lines here, the substrate's included, that compare with one. A shift is this line less the other, so that a positive one is a higher binding energy. Its initial-state part is the change in the depth of the shell's Kohn–Sham level without a hole, and its final-state part is the rest, which is negative where the hole is better screened. Satellites, multiplets and vibrations are left out.", "method": "Plane-wave PAW DFT in VASP 6.6.1, in r²SCAN, HSE06 and PBEsol, all on that one structure, with a cutoff of 450 eV, real-space projectors, Gaussian smearing of 0.05 eV, a shifted 2×2 mesh, and the Coulomb kernel cut off across the vacuum. The PAW files are Si_GW, H and Cl_GW. Each energy is the difference of two self-consistent total energies, with and without the hole (ΔSCF). The hole is spherical and has no spin, and the rest of the core is frozen. The runs have no spin. The electron leaves the slab. Our own classical correction turns the thin slab, with a hole in every cell, into a thick solid with one hole. It treats the hole as a charge in a layered dielectric (after Komsa and Pasquarello, Phys. Rev. Lett. 110, 095505, 2013), whose permittivity is the slab's own answer to a field in r²SCAN. With a hole the bands' fillings are held, with few or no empty bands, so VASP's warnings of too few bands and of their order are expected. The energy is minimised until a step gains under 3 meV, or for at most 16 steps (twice, if those still gain over 30), in PBEsol from the ground state's orbitals, and then in each other functional from the last one's. That aims at the state which grows out of the ground state, though where the hole pulls an empty level down, electrons can drift into it. HSE06 took one point of that mesh, plus r²SCAN's change from there to the whole mesh. Charges are Bader's, from critic2, and count the hole's own. They're only a rough guide to a shift, since a hole makes its atom's basin swell, and the border between two atoms of one element moves easily. So a species' gain of Bader electrons overstates what the hole draws from the slab, most of all where its atom is bonded to the surface. A bond here is a distance within about 0.4 Å of the sum of two covalent radii. For H that is 0.3 Å, so a line's fragment may be named without an H that bridges to the surface.", "scale": "The calculation gives only differences, so each functional is made to match one measured line of each element, which no shift depends on: Si 2p3/2 at 107.1 eV in SiH4 gas (our estimate from the 107.3 eV that Ozaki et al., 2016 give for Si 2p, which we take for the doublet's centre); Cl 2p3/2 at 207.39 eV in HCl gas (as given by Beach, 1985).", "known_errors": "Our lab check was on bare and ended faces of Si, Ge, diamond and SiC, small organic molecules on Si and Ge, and bare III–V faces. r²SCAN missed 31 measured shifts between two lines of one element in one sample by 0.12 eV on average, or 25% of their mean size (HSE06 by 0.12 eV and PBEsol by 0.14 eV), and by 0.6 at most, and had the right sign in 24 of the 25 of 0.2 eV or more. It missed 6 distances between lines of unlike elements by 0.17 eV on average, or 0.06% (HSE06 by 0.16 eV and PBEsol by 0.24 eV), and by 0.3 at most. In a change of those from one species or surface to another it missed by 0.23 eV, or 25% of the changes' mean size. That met our own marks. It had no case like this one, with such a species on this sort of substrate, so these values' errors may be larger. On the molecules by which we chose the PAW files, r²SCAN's shifts differed on average from those of all-electron PySCF, whose whole core relaxes, by 0.18 eV for Si (7%; 6 molecules; 0.11 eV in the final-state part alone) and 0.09 eV for Cl (3%; 7 molecules; 0.03 eV in the final-state part alone). In tests on a few insulators and semiconductors, a line moved by 0.03 eV on average and 0.16 at most with the holes twice as far apart, at the same coverage (21 holes, in PBEsol); by 0.03 eV on average and 0.10 at most with a thicker slab (9 holes, in PBEsol); by 0.01 eV on average and 0.08 at most with a finer k-mesh (15 holes, in PBEsol); by 0.03 eV on average and 0.13 at most with a cutoff of 600 eV and exact projectors (9 holes, in r²SCAN). No shift of a surface species from a free molecule was checked against measurements, and such a one also has the error of the face's vacuum level. The lines are for this coverage, and include the field of the species in the other cells. In three PBEsol tests outside metals, a quarter of the coverage moved a line by 0.14 to 0.37 eV, or 14 to 27% of the species' change to the vacuum level. A line also depends on its structure: bonds 0.02 Å shorter moved one molecule's Hf 4f by 0.22 eV.", "substrate": {"about": "Its own lines are of a hole on one atom near the clean slab's middle, which is only 4 Å under its outermost atoms, moved by their initial-state shifts to the mean of that element's atoms there.", "binding_energy_eV": {"Si 2p3/2": {"r²SCAN": 103.85, "HSE06": 103.91, "PBEsol": 103.99}}, "standard_deviation_of_those_atoms'_levels_in_r²SCAN_eV": {"Si": 0.17}, "electronic_permittivity_in_the_slab's_middle_in_r²SCAN": 11.3, "change_of_the_vacuum_level_from_the_clean_face's_in_r²SCAN_eV": 0.35}, "lines": [{"line": "Si 2p3/2", "atom": "Si1", "which_is": "Si in Cl3Si, bonded to 3 Cl, and to Si of the surface", "atoms_like_it_with_itself": 1, "bond_lengths_ang": {"Cl": [2.05, 2.05, 2.05], "surface Si": [2.32]}, "height_over_the_clean_face's_outermost_heavy_atom_ang": 2.2, "binding_energy_eV": {"r²SCAN": 107.01, "HSE06": 107.09, "PBEsol": 106.85}, "shifts": [{"from": "the substrate's own line", "eV": {"r²SCAN": 3.16, "HSE06": 3.18, "PBEsol": 2.86}, "initial-state_part_in_r²SCAN_eV": 2.21, "final-state_part_in_r²SCAN_eV": 0.95}, {"from": "free SiCl4's Si bonded to 4 Cl", "eV": {"r²SCAN": -3.19, "HSE06": -3.19, "PBEsol": -3.13}, "initial-state_part_in_r²SCAN_eV": -1.17, "final-state_part_in_r²SCAN_eV": -2.02}], "in_r²SCAN": {"bader_charge_without_and_with_the_hole_e": [1.85, 1.31], "species'_gain_of_bader_electrons_with_the_hole": 0.56, "correction_for_the_hole's_images_already_included_eV": 2.8}}, {"line": "Cl 2p3/2", "atom": "Cl2", "which_is": "Cl in Cl3Si, bonded to Si", "atoms_like_it_with_itself": 3, "bond_lengths_ang": {"Si": [2.05]}, "height_over_the_clean_face's_outermost_heavy_atom_ang": 3.2, "binding_energy_eV": {"r²SCAN": 204.49, "HSE06": 204.46, "PBEsol": 204.42}, "shifts": [{"from": "free SiCl4's Cl bonded to Si", "eV": {"r²SCAN": -2.23, "HSE06": -2.26, "PBEsol": -2.27}, "initial-state_part_in_r²SCAN_eV": -0.52, "final-state_part_in_r²SCAN_eV": -1.71}], "in_r²SCAN": {"bader_charge_without_and_with_the_hole_e": [-0.74, 0.01], "species'_gain_of_bader_electrons_with_the_hole": 0.35, "correction_for_the_hole's_images_already_included_eV": 2.97}}, {"line": "Si 2p3/2", "atom": "Si3", "which_is": "surface Si bonded to 3 Si, and to Si of the species", "atoms_like_it_with_itself": 1, "bond_lengths_ang": {"Si": [2.36, 2.36, 2.41], "species Si": [2.32]}, "height_over_the_clean_face's_outermost_heavy_atom_ang": 0.0, "binding_energy_eV": {"r²SCAN": 104.06, "HSE06": 104.14, "PBEsol": 104.19}, "shifts": [{"from": "the substrate's own line", "eV": {"r²SCAN": 0.21, "HSE06": 0.23, "PBEsol": 0.2}, "initial-state_part_in_r²SCAN_eV": 0.1, "final-state_part_in_r²SCAN_eV": 0.11}], "in_r²SCAN": {"bader_charge_without_and_with_the_hole_e": [0.15, -1.48], "correction_for_the_hole's_images_already_included_eV": 2.48}}], "agreement_of_the_functionals": {"shifts_whose_sign_they_agree_on": 4, "shifts_whose_sign_they_disagree_on": 0, "their_mean_span": "0.11 eV, or 5% of the shifts' mean size"}, "clean_face's_top_atoms'_binding_energies_in_r²SCAN_eV": ["Si bonded to H and 3 Si, 0.0 Å deep: 104.12", "Si bonded to 4 Si, 1.2 Å deep: 103.87"], "structure": {"about": "In Å, with z along the outward normal. The atoms with lines are numbered, and the rest of the species and the slab's nearest atoms follow.", "cell_ang": [[10.872, 0.0, 0.0], [0.0, 10.872, 0.0], [0.0, 0.0, 23.0]], "atoms": ["Si1 0.00 0.00 0.00", "Cl2 -0.79 -1.64 0.95", "Si3 0.22 -0.39 -2.28", "Cl 1.86 0.32 0.81", "Cl -1.15 1.62 0.46", "Si -1.63 -1.29 -3.45", "Si 1.12 1.44 -3.46", "Si 1.91 -2.10 -2.28", "H -3.25 3.05 -0.84", "H -2.99 -2.73 -0.86", "H 2.53 2.81 -0.87", "H 2.27 -2.47 -0.88", "Si 2.39 0.15 -4.96", "Si -0.34 -2.57 -4.95", "H 4.98 0.29 -0.85"]}, "run_times": ["the ground state of a slab in VASP, in PBEsol and then r²SCAN, with its answer to a field (83 atoms): 521 s on 16 vCPUs (AMD EPYC).", "the ground state of a slab in VASP, in PBEsol and then r²SCAN and then HSE06 (83 atoms): 591 s on 16 vCPUs (AMD EPYC).", "a core hole of a slab in VASP, in PBEsol and then r²SCAN, 3 runs (83 atoms): 197 to 247 s each on 16 vCPUs (AMD EPYC).", "a core hole of a slab in VASP, in PBEsol and then r²SCAN and then HSE06, 3 runs (83 atoms): 316 to 462 s each on 16 vCPUs (AMD EPYC)."]}